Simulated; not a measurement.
{"series": "Core levels after adsorption of CpH on Ru(0001)", "what_changes": "how the surface is ended", "about": "These values are gathered from the members' own records, and the series may have further members that aren't given here. A pair of members is compared in the methods that have both. The methods disagree on it if two put it in opposite orders, each by more than any stated margin, and it's otherwise too close to tell if one is within that margin. Signs are counted likewise. A percentage is null where the mean size is within the margin. Agreement between methods doesn't show that they're right.", "quantities": [{"quantity": "C 1s binding energy from the Fermi level, in eV", "methods_and_checks": ["Plane-wave PAW DFT in VASP 6.6.1, as the difference of total energies with and without a core hole, corrected on a surface for the hole's periodic images. Each functional takes the same structure, which r²SCAN+rVV10 in our DFT code relaxed, mostly from a learned potential's proposal. Each element's binding energies are tied to one measured line, so the functionals' agreement on their size shows little, and it's their changes between members that test them. The runs have a frozen core, and on our test molecules r²SCAN's 2p shifts of Al, Si, P and S were on average 6 to 7% larger than all-electron PySCF's, by up to 0.6 eV, and some metals' were off by as large a share or more. A small shift whose initial- and final-state parts nearly cancel can be off by a larger one. A member with unlike atoms of an element gives the sort that its note names. Unless the quantity names an element, that atom can be of another element from one member to the next, as the one that binds comes first. Outside metals each face has its own zero, its vacuum level, so a change of binding energy between faces includes that of their potentials, and spectra wouldn't show it as it stands. Members can differ in their site and coverage, and their own records have the known errors."], "members": [{"member": "bare Ru(0001)", "note": "1s of C in CpH, bonded to H and 2 C, and to Ru of the surface; its sort is unchecked against measurements", "r²SCAN": 283.99, "RPBE": 284.02, "PBEsol": 284.12}, {"member": "Ru(0001), with a quarter layer of O in hcp hollows (2×2)", "note": "1s of C in CpH, bonded to H and 2 C, and to Ru of the surface; the mean of 2 at 283.48 and 1 at 284.30 in r²SCAN; its sort is unchecked against measurements", "r²SCAN": 283.76, "RPBE": 283.81, "PBEsol": 283.91}], "agreement": {"margin": 0.1, "all methods": {"on_each_member's_sign": {"agree": 2, "disagree": 0}, "on_each_pair's_order": {"agree": 1, "disagree": 0}}, "RPBE against r²SCAN": {"on_each_member's_sign": {"agree": 2, "disagree": 0}, "on_each_pair's_order": {"agree": 1, "disagree": 0}, "mean_difference": 0.04, "mean_absolute_difference_as_percent_of_the_mean_size": 0.0, "mean_absolute_difference_in_changes_between_members_as_percent_of_their_mean_size": 8.7}, "PBEsol against r²SCAN": {"on_each_member's_sign": {"agree": 2, "disagree": 0}, "on_each_pair's_order": {"agree": 1, "disagree": 0}, "mean_difference": 0.14, "mean_absolute_difference_as_percent_of_the_mean_size": 0.0, "mean_absolute_difference_in_changes_between_members_as_percent_of_their_mean_size": 8.7}}}, {"quantity": "shift from free CpH's C bonded to H and 2 C, in eV", "methods_and_checks": ["Plane-wave PAW DFT in VASP 6.6.1, as the difference of total energies with and without a core hole, corrected on a surface for the hole's periodic images. Each functional takes the same structure, which r²SCAN+rVV10 in our DFT code relaxed, mostly from a learned potential's proposal. Each element's binding energies are tied to one measured line, so the functionals' agreement on their size shows little, and it's their changes between members that test them. The runs have a frozen core, and on our test molecules r²SCAN's 2p shifts of Al, Si, P and S were on average 6 to 7% larger than all-electron PySCF's, by up to 0.6 eV, and some metals' were off by as large a share or more. A small shift whose initial- and final-state parts nearly cancel can be off by a larger one. A member with unlike atoms of an element gives the sort that its note names. Unless the quantity names an element, that atom can be of another element from one member to the next, as the one that binds comes first. Outside metals each face has its own zero, its vacuum level, so a change of binding energy between faces includes that of their potentials, and spectra wouldn't show it as it stands. Members can differ in their site and coverage, and their own records have the known errors."], "members": [{"member": "bare Ru(0001)", "note": "1s of C in CpH, bonded to H and 2 C, and to Ru of the surface; counted from free CpH's C bonded to H and 2 C (the one at 290.01 eV in r²SCAN, 1.35 and 1.50 Å from its heavy neighbours); its sort is unchecked against measurements. Of its like atoms that share a line, only the one with the hole gives the shift. They differ in the gas, so a step to another member can include a change of atom.", "r²SCAN": -0.97, "RPBE": -1.08, "PBEsol": -0.86}, {"member": "Ru(0001), with a quarter layer of O in hcp hollows (2×2)", "note": "1s of C in CpH, bonded to H and 2 C, and to Ru of the surface; the mean of 2 at -1.31 and 1 at -0.80 in r²SCAN; counted from free CpH's C bonded to H and 2 C (the one at 290.01 eV in r²SCAN, 1.35 and 1.50 Å from its heavy neighbours) and free CpH's C bonded to H and 2 C (the one at 290.32 eV in r²SCAN, 1.35 and 1.46 Å from its heavy neighbours); its sort is unchecked against measurements. Of its like atoms that share a line, only the one with the hole gives the shift. They differ in the gas, so a step to another member can include a change of atom.", "r²SCAN": -1.14, "RPBE": -1.23, "PBEsol": -1.02}], "agreement": {"margin": 0.1, "all methods": {"on_each_member's_sign": {"agree": 2, "disagree": 0}, "on_each_pair's_order": {"agree": 1, "disagree": 0}}, "RPBE against r²SCAN": {"on_each_member's_sign": {"agree": 2, "disagree": 0}, "on_each_pair's_order": {"agree": 1, "disagree": 0}, "mean_difference": -0.1, "mean_absolute_difference_as_percent_of_the_mean_size": 9.5, "mean_absolute_difference_in_changes_between_members_as_percent_of_their_mean_size": 11.8}, "PBEsol against r²SCAN": {"on_each_member's_sign": {"agree": 2, "disagree": 0}, "on_each_pair's_order": {"agree": 1, "disagree": 0}, "mean_difference": 0.115, "mean_absolute_difference_as_percent_of_the_mean_size": 10.9, "mean_absolute_difference_in_changes_between_members_as_percent_of_their_mean_size": 5.9}}}, {"quantity": "shift from free CpH's C bonded to 2 H and 2 C, in eV", "methods_and_checks": ["Plane-wave PAW DFT in VASP 6.6.1, as the difference of total energies with and without a core hole, corrected on a surface for the hole's periodic images. Each functional takes the same structure, which r²SCAN+rVV10 in our DFT code relaxed, mostly from a learned potential's proposal. Each element's binding energies are tied to one measured line, so the functionals' agreement on their size shows little, and it's their changes between members that test them. The runs have a frozen core, and on our test molecules r²SCAN's 2p shifts of Al, Si, P and S were on average 6 to 7% larger than all-electron PySCF's, by up to 0.6 eV, and some metals' were off by as large a share or more. A small shift whose initial- and final-state parts nearly cancel can be off by a larger one. A member with unlike atoms of an element gives the sort that its note names. Unless the quantity names an element, that atom can be of another element from one member to the next, as the one that binds comes first. Outside metals each face has its own zero, its vacuum level, so a change of binding energy between faces includes that of their potentials, and spectra wouldn't show it as it stands. Members can differ in their site and coverage, and their own records have the known errors."], "members": [{"member": "bare Ru(0001)", "note": "1s of C in CpH, bonded to 2 H and 2 C, and to Ru of the surface; counted from free CpH's C bonded to 2 H and 2 C; its sort is unchecked against measurements", "r²SCAN": -1.11, "RPBE": -1.25, "PBEsol": -1.04}, {"member": "Ru(0001), with a quarter layer of O in hcp hollows (2×2)", "note": "1s of C in CpH, bonded to 2 H and 2 C; counted from free CpH's C bonded to 2 H and 2 C; its sort is unchecked against measurements", "r²SCAN": -1.46, "RPBE": -1.56, "PBEsol": -1.4}], "agreement": {"margin": 0.1, "all methods": {"on_each_member's_sign": {"agree": 2, "disagree": 0}, "on_each_pair's_order": {"agree": 1, "disagree": 0}}, "RPBE against r²SCAN": {"on_each_member's_sign": {"agree": 2, "disagree": 0}, "on_each_pair's_order": {"agree": 1, "disagree": 0}, "mean_difference": -0.12, "mean_absolute_difference_as_percent_of_the_mean_size": 9.3, "mean_absolute_difference_in_changes_between_members_as_percent_of_their_mean_size": 11.4}, "PBEsol against r²SCAN": {"on_each_member's_sign": {"agree": 2, "disagree": 0}, "on_each_pair's_order": {"agree": 1, "disagree": 0}, "mean_difference": 0.065, "mean_absolute_difference_as_percent_of_the_mean_size": 5.1, "mean_absolute_difference_in_changes_between_members_as_percent_of_their_mean_size": 2.9}}}, {"quantity": "shift from the substrate's own line, of a surface atom that the species has changed, in eV", "methods_and_checks": ["Plane-wave PAW DFT in VASP 6.6.1, as the difference of total energies with and without a core hole, corrected on a surface for the hole's periodic images. Each functional takes the same structure, which r²SCAN+rVV10 in our DFT code relaxed, mostly from a learned potential's proposal. Each element's binding energies are tied to one measured line, so the functionals' agreement on their size shows little, and it's their changes between members that test them. The runs have a frozen core, and on our test molecules r²SCAN's 2p shifts of Al, Si, P and S were on average 6 to 7% larger than all-electron PySCF's, by up to 0.6 eV, and some metals' were off by as large a share or more. A small shift whose initial- and final-state parts nearly cancel can be off by a larger one. A member with unlike atoms of an element gives the sort that its note names. Unless the quantity names an element, that atom can be of another element from one member to the next, as the one that binds comes first. Outside metals each face has its own zero, its vacuum level, so a change of binding energy between faces includes that of their potentials, and spectra wouldn't show it as it stands. Members can differ in their site and coverage, and their own records have the known errors."], "members": [{"member": "bare Ru(0001)", "note": "3d5/2 of surface Ru bonded to 9 Ru, and to 2 C of the species; its sort is unchecked against measurements", "r²SCAN": -0.29, "RPBE": -0.26, "PBEsol": -0.26}, {"member": "Ru(0001), with a quarter layer of O in hcp hollows (2×2)", "note": "3d5/2 of surface Ru bonded to 9 Ru, and to 2 C of the species; its sort is unchecked against measurements", "r²SCAN": -0.15, "RPBE": -0.14, "PBEsol": -0.14}], "agreement": {"margin": 0.1, "all methods": {"on_each_member's_sign": {"agree": 2, "disagree": 0}, "on_each_pair's_order": {"agree": 1, "disagree": 0}}, "RPBE against r²SCAN": {"on_each_member's_sign": {"agree": 2, "disagree": 0}, "on_each_pair's_order": {"agree": 1, "disagree": 0}, "mean_difference": 0.02, "mean_absolute_difference_as_percent_of_the_mean_size": 9.1, "mean_absolute_difference_in_changes_between_members_as_percent_of_their_mean_size": 14.3}, "PBEsol against r²SCAN": {"on_each_member's_sign": {"agree": 2, "disagree": 0}, "on_each_pair's_order": {"agree": 1, "disagree": 0}, "mean_difference": 0.02, "mean_absolute_difference_as_percent_of_the_mean_size": 9.1, "mean_absolute_difference_in_changes_between_members_as_percent_of_their_mean_size": 14.3}}}]}